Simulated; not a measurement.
{"what": "the Si 2p and O 1s XPS lines at a defect", "defect": "a vacancy of O", "place": "1.9 Å into the amorphous SiO₂ from interface 2, monoclinic HfO₂(001) over amorphous SiO₂", "stack": "monoclinic HfO₂(001) on amorphous SiO₂", "series": ["XPS lines: the O vacancy in a stack of monoclinic HfO₂(001) on amorphous SiO₂, by its depth at interface 2, monoclinic HfO₂(001) over amorphous SiO₂"], "model": "The clean cell has 267 atoms and is 11.5 × 11.6 Å in the plane. It repeats 13 Å of monoclinic HfO₂ and 14 Å of amorphous SiO₂, with no vacuum. The periodic stack has 13 Å of monoclinic HfO₂(001), at its own lattice, and 14 Å of amorphous SiO₂, with two abrupt interfaces and no hydrogen. The glass was melted and quenched between the crystal's faces, with springs to keep the crystal whole, on the learned potential NEP89, and then annealed on the learned potential PET-MAD, while a restraint kept the layers from polarising along the normal. This one was chosen from 8 that r²SCAN relaxed, by their energies, gaps, built-in fields and odd coordinations. r²SCAN aged it by keeping whichever of 377 local disturbances lowered it, and relaxed its atoms and its period. It is one model of many possible local structures.", "method": "XPS binding energies by ΔSCF in VASP 6.6.1, with plane waves to 420 eV and PAW potentials, in the screened hybrid HSE06, the meta-GGA r²SCAN and the GGA PBEsol, each self-consistent. A binding energy is the total energy with one core electron taken from one atom, less the ground state's, with the atoms held. The valence electrons relax about the hole. The hole is spherical and has no spin, and the other core electrons are frozen, so there are no multiplets, spin–orbit splittings, satellites or widths. The structures were relaxed beforehand in our DFT code's HSE06. The runs have the one k-point (¼, ¼, ¼). The electron leaves the cell, and the hole's periodic images are removed by this study's own solution of Komsa and Pasquarello's model, with the layers' calculated optical permittivities. That leaves a lone hole at its nearest interface, with the thick layer on each side going on for ever, and with any layer of under 8.5 Å between them as it is. No layer has free carriers. The defect has the lowest form that a search found near its site, from starts that were built by rule or proposed by learned potentials. It's named as it was built, and its bonds show what it became. Only a few of the added and near atoms have a hole. Most near ones were picked for a bond to an added atom or for the largest change of their potential in our DFT code, so they aren't typical. Each charge has the spin that a search for lower electronic states found in our DFT code, and keeps it with the hole. Of the charges that stayed at the defect, those given are up to three that HSE06 has lowest as the Fermi level crosses the gap of monoclinic HfO₂, with the one at its top, and the neutral one of a bare O vacancy. None under −4 was tried, and those over +4 only for some impurities and added protons. The defect's own images are removed by that model too, with static permittivities, and its cell is lined up with the clean stack at the far atoms. The PAW files are Hf_sv_GW, O and Si_GW. VASP's warning from BRMIX comes once, as a charged cell's run starts from neutral atoms' densities, and is harmless there. Where mixing didn't settle, a run went on by direct minimisation, and any error from FEXCP is that first try's.", "known_errors": "Against measurements, this study's HSE06 values (r²SCAN's at metals) were off on average by 0.32 eV (28.4%) in 55 shifts of atoms at interfaces or defects (with the right sign in 50 of the 51 of 0.3 eV or more), 0.33 eV (12.1%) in 16 shifts between layers (with the right sign in 16 of the 16 of 0.3 eV or more) and 0.42 eV (42% of a typical shift of 1 eV) in 38 lines counted from another element's or from a metal's Fermi level. Our marks are 25% with nine right signs in ten for each of the first two groups, and 0.5 eV for the third. By those, the first misses. Without GeO₂'s values, whose miss led us to change Ge's PAW file, the first group was 0.29 eV (26.6%) off, and the first misses. 49 more measured values have no calculated one. A measured peak's assignment to a bonding is itself often inferred, and some were measured on another shell, as Ga's and Ge's 3d. Of the shifts in the first two groups, Si's 36 were 0.20 eV (10.8%) off; O's 12 were 0.50 eV (32.1%) off. As a test of the frozen core, HSE06's shifts between gas molecules were set against all-electron ΔSCF in PySCF: Si 2p was, on average over 5 shifts, 0.26 eV (12%) too large; O 1s was, on average over 15 shifts, 0.02 eV (1%) off. In r²SCAN, a cell of twice the area moved six shifts in three clean stacks by up to 0.04 eV (4% of a shift of 1 eV), and a 4 × 4 mesh of k-points by up to 0.01. A shift between two layers includes this model's interface dipole. Its error can only be judged from the band offsets, which have the functional's own error too. In our DFT code's HSE06 its barrier for holes from monoclinic HfO₂ into amorphous SiO₂, as a mean over its interfaces, is 0.44 eV (43%) under the median of 2 laboratories' measurements. Over this study's defects the size checks average 0.02, 0.03 and 0.07 eV at charges 0, ±1 and ±2 (about 9, 3 and 6% of the initial-state changes), though far-reaching forms have none. At ±3 and ±4, where few have one, the correction for the defect's images averages 0.4 eV (25%). No higher charge has one, so those are the least sure. ", "notes": ["With the defect in charge +2, 4 bonds beyond the defect's own atoms have formed or broken, so the changes include a rearrangement of the stack."], "conventions": "A shift is positive where the binding energy is higher, and counts from a layer's mean line in the clean stack: Si 2p from that of the amorphous SiO₂ and O 1s from that of the monoclinic HfO₂. A mean line is that of the layer's regular inner atoms, with their mean initial state and the mean screening of up to three of them. A shift's initial-state part is that of the core's Kohn–Sham level in the ground state, and its final-state part is the rest, which comes from how the hole is screened. Each binding energy is calculated as a difference from the same line in a gas, and put on an absolute scale by the measured Si 2p at 107.3 eV in SiH₄ (as given in Ozaki, arXiv:1607.05544, 2016) and O 1s at 539.9 eV in H₂O (as given in Huang, J. Chem. Theory Comput., 20, 7990, 2024). A shift uses no measured value. The valence edge of monoclinic HfO₂ is its bulk's, at the layer's middle in the clean stack, in each functional's own bands, and a crystal's includes spin–orbit coupling. Its distance from this cell's last filled level is our DFT code's, with r²SCAN's for PBEsol. A measurement from the Fermi level is higher by that level's height over the edge. An IAO charge is an atom's charge in our DFT code's intrinsic atomic orbitals, in HSE06, without the hole. Atoms keep their numbers in the clean stack. A depth counts from the plane that divides two layers, which an interface's own atoms can lie on either side of. Interface 1 is monoclinic HfO₂(001) under amorphous SiO₂. Interface 2 is monoclinic HfO₂(001) over amorphous SiO₂. Added atoms follow the last. A change is an atom's binding energy with the defect, less its own in the clean stack. Places in Å count from the defect's centre, with z across the layers. A size check is what a cell of twice the area, relaxed again, would add to a line's initial-state part, going by the potential at that atom in our DFT code's HSE06. The values don't include it.", "mean_lines_of_the_clean_stack": [{"line": "O 1s", "layer": "monoclinic HfO₂", "inner_atoms": 50, "of_which_a_hole_counts_in_the_mean": 3, "shift_eV": "the zero", "O 1s binding energy from the valence edge of monoclinic HfO₂, eV": {"HSE06": 527.41, "r²SCAN": 528.12, "PBEsol": 528.53}, "standard_deviation_of_their_initial_state_shifts_in_PBEsol_eV": 0.21, "slope_of_the_layer's_initial_state_shifts_along_z_in_PBEsol_eV_per_nm": 0.04, "part of the line that is screening by the other layers, in the continuum model, eV": 0.05}, {"line": "Si 2p", "layer": "amorphous SiO₂", "inner_atoms": 20, "of_which_a_hole_counts_in_the_mean": 3, "shift_eV": "the zero", "Si 2p binding energy from the valence edge of monoclinic HfO₂, eV": {"HSE06": 100.25, "r²SCAN": 100.96, "PBEsol": 101.05}, "standard_deviation_of_their_initial_state_shifts_in_PBEsol_eV": 0.18, "slope_of_the_layer's_initial_state_shifts_along_z_in_PBEsol_eV_per_nm": 0.07, "part of the line that is screening by the other layers, in the continuum model, eV": -0.1}, {"line": "O 1s", "layer": "amorphous SiO₂", "inner_atoms": 38, "of_which_a_hole_counts_in_the_mean": 3, "shift_eV": {"HSE06": 1.82, "r²SCAN": 1.88, "PBEsol": 1.8}, "O 1s binding energy from the valence edge of monoclinic HfO₂, eV": {"HSE06": 529.23, "r²SCAN": 530.0, "PBEsol": 530.33}, "standard_deviation_of_their_initial_state_shifts_in_PBEsol_eV": 0.17, "slope_of_the_layer's_initial_state_shifts_along_z_in_PBEsol_eV_per_nm": 0.07, "part of the line that is screening by the other layers, in the continuum model, eV": -0.1}], "the_same_atoms_in_the_clean_stack": [{"atom": "Si181", "place": "1.6 Å into the amorphous SiO₂ from interface 2", "bonds_angstrom": {"O262": 1.578, "O229": 1.605, "O238": 1.618, "O251": 1.643}, "iao_charge": 1.82, "Si 2p shift, eV": {"HSE06": -0.51, "r²SCAN": -0.54, "PBEsol": -0.53}, "parts_of_PBEsol's_shift_eV": {"initial_state": -0.25, "final_state": -0.28}}, {"atom": "Si172", "place": "0.8 Å into the amorphous SiO₂ from interface 2", "bonds_angstrom": {"O139": 1.591, "O229": 1.611, "O230": 1.619, "O193": 1.647}, "iao_charge": 1.74, "Si 2p shift, eV": {"HSE06": -0.82, "r²SCAN": -0.84, "PBEsol": -0.84}, "parts_of_PBEsol's_shift_eV": {"initial_state": -0.4, "final_state": -0.44}}, {"atom": "O212", "place": "0.5 Å into the monoclinic HfO₂ from interface 2", "bonds_angstrom": {"Si187": 1.667, "Hf5": 2.121, "Hf8": 2.314}, "bond_angles_degrees": [102, 123, 133], "iao_charge": -0.87, "O 1s shift, eV": {"HSE06": 1.02, "r²SCAN": 1.03, "PBEsol": 0.93}, "parts_of_PBEsol's_shift_eV": {"initial_state": 0.36, "final_state": 0.57}}], "with_the_defect": [{"charge": "+2", "net_spin_moment_mu_B": 0, "Fermi levels at which our DFT code's HSE06 has it lowest of the charges that stayed at the defect, in eV over the valence edge of monoclinic HfO₂ where that layer comes nearest, in a gap of 5.68 eV": [0.0, 2.44], "place": "1.9 Å into the amorphous SiO₂ from interface 2", "new_bonds_angstrom": {"Si172–O258": 1.73, "Si181–O212": 1.75}, "broken_bonds_angstrom": {"Hf1–O258": 3.38, "Hf5–O239": 3.41, "Hf8–O212": 3.58, "Hf10–O193": 2.97}, "atoms_with_a_hole": [{"atom": "Si181", "which": "2.6 Å from the defect's centre", "place": "1.1 Å into the amorphous SiO₂ from interface 2", "bonds_angstrom": {"O262": 1.566, "O238": 1.608, "O251": 1.614, "O212": 1.752}, "iao_charge": 1.8, "Si 2p shift, eV": {"HSE06": 0.84, "r²SCAN": 0.76, "PBEsol": 0.68}, "parts_of_PBEsol's_shift_eV": {"initial_state": 1.07, "final_state": -0.39}, "change_eV": {"HSE06": 1.35, "r²SCAN": 1.3, "PBEsol": 1.21}, "parts_of_PBEsol's_change_eV": {"initial_state": 1.32, "final_state": -0.11}, "size_check_eV": -0.02}, {"atom": "Si172", "which": "2.6 Å from the defect's centre", "place": "0.7 Å into the amorphous SiO₂ from interface 2", "bonds_angstrom": {"O139": 1.58, "O230": 1.584, "O193": 1.61, "O258": 1.728}, "iao_charge": 1.75, "Si 2p shift, eV": {"HSE06": -0.14, "r²SCAN": -0.18, "PBEsol": -0.23}, "parts_of_PBEsol's_shift_eV": {"initial_state": 0.27, "final_state": -0.5}, "change_eV": {"HSE06": 0.68, "r²SCAN": 0.66, "PBEsol": 0.61}, "parts_of_PBEsol's_change_eV": {"initial_state": 0.67, "final_state": -0.06}, "size_check_eV": -0.23}, {"atom": "O212", "which": "4.4 Å from the defect's centre", "place": "0.3 Å into the amorphous SiO₂ from interface 2", "bonds_angstrom": {"Si187": 1.747, "Si181": 1.752, "Hf5": 2.188}, "bond_angles_degrees": [96, 114, 126], "iao_charge": -0.88, "O 1s shift, eV": {"HSE06": 3.18, "r²SCAN": 3.15, "PBEsol": 2.92}, "parts_of_PBEsol's_shift_eV": {"initial_state": 2.1, "final_state": 0.82}, "change_eV": {"HSE06": 2.16, "r²SCAN": 2.12, "PBEsol": 1.99}, "parts_of_PBEsol's_change_eV": {"initial_state": 1.75, "final_state": 0.24}, "size_check_eV": 0.06}], "near_atoms_angstrom": {"O230": [-2.07, 1.01, -0.28], "O262": [2.48, -0.75, -0.1], "Si172": [-1.77, 1.56, 1.18], "Si181": [1.74, -1.86, 0.72], "O251": [1.02, -1.36, 2.07], "O193": [-1.66, 0.3, 2.17], "O238": [0.75, -2.73, -0.2], "O139": [-0.56, 2.55, 1.4], "O137": [2.02, 1.36, 2.11], "Hf10": [1.0, 0.19, 3.49], "O144": [2.2, 2.91, -0.19], "Si182": [-3.31, 1.22, -1.29], "O150": [-2.64, 0.79, -2.69], "Si180": [2.35, 2.78, 1.38], "Si188": [4.04, -0.25, -0.08], "O220": [1.19, 2.95, -2.66], "Si159": [0.38, -4.18, 0.41], "O212": [2.73, -3.06, 1.51]}, "PBEsol's initial-state changes of the near atoms' lines, with no hole, eV": {"O230 1s": 0.23, "O262 1s": 1.16, "Si172 2p": 0.67, "Si181 2p": 1.32, "O251 1s": 0.93, "O193 1s": 0.4, "O238 1s": 1.02, "O139 1s": 0.64, "O137 1s": 0.67, "Hf10 4f": 0.7, "O144 1s": 0.53, "Si182 2p": 0.42, "O150 1s": 0.17, "Si180 2p": 0.67, "Si188 2p": 0.6, "O220 1s": 0.28, "Si159 2p": 0.48}}, {"charge": "0", "net_spin_moment_mu_B": 0, "Fermi levels at which our DFT code's HSE06 has it lowest of the charges that stayed at the defect, in eV over the valence edge of monoclinic HfO₂ where that layer comes nearest, in a gap of 5.68 eV": [2.45, 5.68], "place": "1.9 Å into the amorphous SiO₂ from interface 2", "new_bonds_angstrom": {"Si172–Si181": 2.39}, "atoms_with_a_hole": [{"atom": "Si181", "which": "1.4 Å from the defect's centre", "place": "1.4 Å into the amorphous SiO₂ from interface 2", "bonds_angstrom": {"O262": 1.604, "O238": 1.645, "O251": 1.661, "Si172": 2.385}, "iao_charge": 1.35, "Si 2p shift, eV": {"HSE06": -1.05, "r²SCAN": -1.12, "PBEsol": -1.04}, "parts_of_PBEsol's_shift_eV": {"initial_state": -0.28, "final_state": -0.76}, "change_eV": {"HSE06": -0.53, "r²SCAN": -0.58, "PBEsol": -0.5}, "parts_of_PBEsol's_change_eV": {"initial_state": -0.03, "final_state": -0.47}, "size_check_eV": -0.05}, {"atom": "Si172", "which": "1.4 Å from the defect's centre", "place": "0.9 Å into the amorphous SiO₂ from interface 2", "bonds_angstrom": {"O139": 1.608, "O230": 1.629, "O193": 1.665, "Si181": 2.385}, "iao_charge": 1.32, "Si 2p shift, eV": {"HSE06": -1.36, "r²SCAN": -1.43, "PBEsol": -1.34}, "parts_of_PBEsol's_shift_eV": {"initial_state": -0.51, "final_state": -0.83}, "change_eV": {"HSE06": -0.54, "r²SCAN": -0.59, "PBEsol": -0.5}, "parts_of_PBEsol's_change_eV": {"initial_state": -0.11, "final_state": -0.39}, "size_check_eV": -0.03}, {"atom": "O212", "which": "5.3 Å from the defect's centre", "place": "0.5 Å into the monoclinic HfO₂ from interface 2", "bonds_angstrom": {"Si187": 1.667, "Hf5": 2.12, "Hf8": 2.307}, "bond_angles_degrees": [101, 124, 133], "iao_charge": -0.86, "O 1s shift, eV": {"HSE06": 0.97, "r²SCAN": 0.98, "PBEsol": 0.89}, "parts_of_PBEsol's_shift_eV": {"initial_state": 0.32, "final_state": 0.57}, "change_eV": {"HSE06": -0.05, "r²SCAN": -0.05, "PBEsol": -0.04}, "parts_of_PBEsol's_change_eV": {"initial_state": -0.04, "final_state": 0.0}, "size_check_eV": 0.02}], "near_atoms_angstrom": {"Si181": [0.94, -0.92, 0.43], "Si172": [-0.84, 0.58, 0.97], "O238": [0.38, -2.31, -0.25], "O230": [-2.32, 0.4, 0.32], "O262": [2.29, -0.56, -0.36], "O139": [-0.46, 2.13, 1.22], "O193": [-1.1, -0.22, 2.41], "O251": [1.32, -1.38, 1.98], "O137": [1.97, 1.24, 2.11], "O150": [-2.43, 0.73, -2.23], "Si182": [-3.22, 1.08, -0.84], "O144": [2.1, 2.9, -0.16], "Hf10": [0.9, 0.1, 3.5], "Si180": [2.15, 2.71, 1.44], "Si159": [0.33, -3.73, 0.47], "Si188": [3.87, -0.26, -0.2], "O147": [-0.97, -0.67, -3.92], "O212": [3.53, -3.19, 2.4]}, "PBEsol's initial-state changes of the near atoms' lines, with no hole, eV": {"Si181 2p": -0.03, "Si172 2p": -0.11, "O238 1s": 0.15, "O230 1s": -0.07, "O262 1s": 0.17, "O139 1s": 0.04, "O193 1s": -0.07, "O251 1s": -0.05, "O137 1s": 0.01, "O150 1s": -0.07, "Si182 2p": 0.04, "O144 1s": 0.04, "Hf10 4f": -0.04, "Si180 2p": 0.03, "Si159 2p": 0.12, "Si188 2p": 0.12, "O147 1s": 0.02}}], "agreement_of_the_functionals_on_the_changes": {"margin": 0.1, "all methods": {"on_each_atom's_sign": {"agree": 5, "disagree": 0, "too_close_to_tell": 1}, "on_each_pair's_order": {"agree": 14, "disagree": 0, "too_close_to_tell": 1}}, "r²SCAN against HSE06": {"on_each_atom's_sign": {"agree": 5, "disagree": 0, "too_close_to_tell": 1}, "on_each_pair's_order": {"agree": 14, "disagree": 0, "too_close_to_tell": 1}, "mean_difference": -0.035, "mean_absolute_difference_as_percent_of_the_mean_size": 4.0, "mean_absolute_difference_in_changes_between_atoms_as_percent_of_their_mean_size": 1.8}, "PBEsol against HSE06": {"on_each_atom's_sign": {"agree": 5, "disagree": 0, "too_close_to_tell": 1}, "on_each_pair's_order": {"agree": 14, "disagree": 0, "too_close_to_tell": 1}, "mean_difference": -0.05, "mean_absolute_difference_as_percent_of_the_mean_size": 8.7, "mean_absolute_difference_in_changes_between_atoms_as_percent_of_their_mean_size": 8.3}}, "median minutes for one hole on 32 CPUs, with each functional starting from the last one's orbitals": {"PBEsol": 7.1, "r²SCAN": 8.3, "HSE06": 41.9}, "run_times": ["single points of the ground state in VASP, in PBEsol, then r²SCAN, then HSE06, 3 runs (266 to 267 atoms): 4,861 to 5,537 s each on 32 vCPUs (AMD EPYC, Intel Xeon).", "single points with a core hole in VASP, in PBEsol, then r²SCAN, then HSE06, 18 runs (266 to 267 atoms): 2,412 to 4,860 s each on 32 vCPUs (AMD EPYC, Intel Xeon)."]}